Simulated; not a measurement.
{"formula": "CaO", "space_group": "Fm-3m", "property": "relaxed structure and formation energy", "method": {"name": "r²SCAN", "program": "dft", "known_error": "On oxides and halides in our tests, it missed measured formation enthalpies by 0.07 eV per atom and volumes by 1% on average. Its competing phases and elements may have used one too. Put on one zero, their energies agreed within 0.13 meV per atom in nine of ten, but about one magnetic run in fifty ended in another state."}, "notes": ["A learned potential took the relaxation's first steps, and DFT finished it. No distortion of lower symmetry was looked for, except any that an order of spins or orbitals brings, so the crystal may be unstable against one.", "The hull is built from a list of measured and predicted phases of these elements, in the same method. Most of those were relaxed by a learned potential and then loosely by DFT, which in a few left the potential's cell as it was.", "The formation energy is relative to fcc Ca and O₂ molecules.", "The gap in r²SCAN is typically 20 to 30% too narrow, by our tests."], "values": {"formation_energy_eV_per_atom": -3.219, "energy_above_hull_meV_per_atom": 0, "cohesive_energy_eV_per_atom": 5.68, "band_gap_eV": 4.2, "gap_is_direct": false, "least_direct_gap_eV": 4.57, "density_g_per_cm3": 3.38, "volume_Å3_per_atom": 13.78, "magnetic_order": "none", "dimensions_of_bonding": 3, "is_polar": false, "nearest_neighbours_Å": {"Ca–O": 2.4}, "neighbours": {"Ca": "6 O at 2.40 Å [CaO₆ octahedron]", "O": "6 Ca at 2.40 Å"}, "shortest_distances_of_other_pairs_Å": {"Ca–Ca": 3.39}, "lowest_mixture_of_other_formulas": [{"formula": "Ca3O2(O2)", "space_group": "Pnma", "share_of_atoms": 0.875, "formation_energy_eV_per_atom": -2.575, "structure_is_by_analogy": true}, {"formula": "Ca", "share_of_atoms": 0.125}], "energy_above_that_mixture_meV_per_atom": -965}, "measured": ["Measured at 300 K: a = 4.811 Å (Fiquet et al., Physics and Chemistry of Minerals, 1999; COD 9006712). The relaxed volume is 1.0% smaller.", "The measured enthalpy of formation is −3.29 eV per atom, at room temperature, taken here to be of the form with space group Fm-3m (quoted by Friedrich et al., arXiv:1811.08952, 2018).", "The measured cohesive energy is 5.47 eV per atom, with the zero-point motion left in, extrapolated to 0 K, from enthalpies of formation and atomisation (assessed by Santana et al., arXiv:1608.06321, 2016).", "The measured band gap is 7 eV, at an unstated temperature, taken here to be of the form with space group Fm-3m (quoted by Jana and Śmiga, arXiv:2611.38481, 2026).", "The measured least direct gap is 7.08 eV, at Γ, at an unstated temperature (quoted on the web site homepages.ucl.ac.uk).", "The measured optical gap is 6.9 eV, at an unstated temperature, taken here to be of the form with space group Fm-3m (quoted by Sharma and Sierka, Journal of Chemical Theory and Computation, 2024).", "The measured bulk modulus is 113 GPa (quoted by Toher et al., arXiv:1611.05714, 2016).", "The measured isotropic shear modulus is 81 GPa (quoted by Toher et al., arXiv:1611.05714, 2016).", "The measured isotropic Poisson's ratio is 0.21 (quoted by Toher et al., arXiv:1611.05714, 2016).", "The measured melting point is 3222 K, in an oxidising atmosphere, by quasi-containerless laser heating (Manara et al., Journal of the European Ceramic Society, 2014).", "The measured heat capacity is 21.1 J/(K·mol of atoms), at 300 K (quoted by Nath et al., arXiv:1603.06924, 2016).", "The measured standard entropy is 19.05 J/(K·mol of atoms), at 298 K, from a thermochemical table (quoted by the CRC Handbook of Chemistry and Physics, 2000).", "The measured thermal conductivity of the lattice is 30 W/(m K), at 300 K (quoted by Rakesh Roshan et al., arXiv:2110.13857, 2021).", "The measured highest infrared-active phonon that isn't an LO mode is 295 cm⁻¹, by infrared spectroscopy (quoted on the web site homepages.ucl.ac.uk).", "Another published value of the highest zone-centre phonon that isn't an LO mode is 311 cm⁻¹ (quoted by Rakesh Roshan et al., arXiv:2110.13857, 2021).", "The measured static permittivity is 11.8, at 283 K (quoted by Young and Frederikse, Journal of Physical and Chemical Reference Data, 1973).", "The measured electronic permittivity is 3.27 (quoted by Riemelmoser et al., Nature Communications, 2026).", "The measured refractive index is 1.837, for light of 589 nm (quoted by Swanson and Tatge, 1953).", "The measured isotropic chemical shift of its Ca atoms is 136 ppm, relative to aqueous CaCl₂ (quoted by Pavan et al., arXiv:1207.6213, 2012).", "The measured isotropic chemical shift of its O atoms is 294 ppm, relative to liquid water (quoted by de Wijs et al., arXiv:1609.03770, 2016).", "The measured first step of the 4f–5d absorption, at the band's low-energy edge, of dilute Eu²⁺ in this crystal is 1.89 eV (assessed by Dorenbos, Journal of Materials Chemistry C, 2023).", "The measured Stokes shift of dilute Eu²⁺ in this crystal is 0.21 eV (assessed by Dorenbos, Journal of Materials Chemistry C, 2023).", "The measured 5d–4f emission of dilute Eu²⁺ in this crystal is 1.68 eV, from the absorption and Stokes shift (assessed by Dorenbos, Journal of Materials Chemistry C, 2023).", "The measured elastic constants are C₁₁ = 219.4 GPa, C₁₂ = 58.1 GPa and C₄₄ = 80 GPa, at room temperature, by Brillouin scattering, on a single crystal (Speziale et al., Journal of Geophysical Research, 2006).", "A measured enthalpy of formation is usually for about 298 K, and from the elements in their standard states. It includes zero-point motion and the heat that the compound and its elements take up from 0 K, which a calculated formation energy leaves out.", "A measured cohesive energy includes spin–orbit coupling, which usually lowers it, and which matters only with heavier elements. Zero-point motion, which a calculated one leaves out, lowers it too, unless that has been taken out.", "A measured gap includes the effects of vibrations and of spin–orbit coupling, which usually narrow it, and an optical one is lower again by the exciton's binding. Where the gap is indirect, a value that isn't said to be direct or indirect may be the lowest direct gap.", "Measured: band gap 6.9 eV (direct, from optical data).", "Measured: band gap 7.0 eV (NaCl type, approximate value).", "Measured: cohesive energy 1062 kJ/mol (heats of formation).", "Measured: cohesive energy 5.5 eV per atom (cubic, atomization enthalpy at 298 K, thermochemical cycle).", "Measured: cohesive energy 1061 kJ/mol (atomization energy of the solid, per formula unit).", "Measured: density 3.34 g/cm³ (cubic, 298 K).", "Measured: density 3300 kg/m³ (cubic, 293 K).", "Measured: formation enthalpy -635.09 kJ/mol.", "Measured: formation enthalpy -151.9 kcal/mol (rock-salt, 298 K).", "Measured: smallest direct gap 6.88 eV (NaCl type, single crystal, 2 K, direct gap at X point).", "Measured: smallest direct gap 6.88 eV (NaCl structure, 2 K, at X).", "Measured: volume 13.94 Å³/atom (298 K, diffraction).", "Measured: volume 13.97 Å³/atom (293 K, diffraction).", "Measured: volume 13.92 Å³/atom (300 K, diffraction)."], "structure": {"cell": {"a": 4.795}, "sites": [["Ca", "4a", 0, 0, 0], ["O", "4b", 0.5, 0.5, 0.5]], "relaxed_in": "r²SCAN", "before_relaxation": {"source": "a measured one from the Crystallography Open Database", "space_group": "Fm-3m", "cell": {"a": 4.811}, "sites": [["Ca", "4a", 0, 0, 0], ["O", "4b", 0.5, 0.5, 0.5]]}}, "notes_on_the_results": {"notes": ["Through its 6 O, Ca shares edges with 12 Ca, and corners with 6 Ca (Ca–O–Ca 180°).", "Another structure of this formula, one built by analogy with a form of BaO, in space group P6_3/mmc, lies 53 meV per atom above the crystal.", "The relaxed crystal is itself among the listed phases, one from the Materials Project, and the Materials Project or the COD lists a sample in its space group.", "No moments survive from a start with parallel spins.", "The band gap is indirect, from Γ to X. The least direct gap lies at X.", "It was first assigned there, but a later study of the reflectance takes the least direct gap to be at X (Kaneko et al., Journal of the Physical Society of Japan, 1983)."]}, "run_times": {"relaxation_and_ground_state": ["r²SCAN single point, 2 runs (2 atoms): 3 s (7×7×7 k-mesh, spin-polarised) and 4 s (11×11×11 k-mesh) on 4 vCPUs.", "r²SCAN relaxation (2 atoms, 7×7×7 k-mesh, 4 steps): 5 s on 4 vCPUs (Intel Xeon).", "r²SCAN single point with band energies, 2 runs (2 atoms, 7×7×7 k-mesh): 2 s (bands at 73 k-points) and 4 s (bands at 5 k-points) on 4 vCPUs.", "Together these used 72 vCPU-seconds."]}}